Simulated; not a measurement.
{"formula": "CaCr2O4", "space_group": "Pmmn", "property": "lattice thermal conductivity", "of": {"temperature_K": 300}, "method": {"name": "the phonons' Boltzmann equation with three-phonon, four-phonon and isotope scattering but none by spins, and wave-like tunnelling between branches, on forces from r²SCAN+U", "program": "The DFT code, phono3py 4.13 and FourPhonon 1.3, with our own scripts for the force constants", "known_error": "In our test of r²SCAN near 300 K on 44 crystals that are bonded in three dimensions, it lay typically 13% above single crystals' measured values and 50% above polycrystals', and one in ten was off by a factor of 2. None of those was a metal or a magnet, or held hydrogen."}, "notes": ["The crystal is taken as perfectly ordered, and any mixing of its elements on one kind of site, as in a solid solution, would usually lower the conductivity, and greatly if their masses differ widely.", "The conductivity is a mean over directions, for the perfect lattice as it is at 0 K, whether or not that survives to this temperature.", "The force constants were fitted to the forces in 26 randomly displaced supercells, with Born charges found by perturbation theory with PBEsol+U, on the crystal as relaxed in that, with a U of 2.8 eV on Cr.", "The forces are those of the antiferromagnetic state that was calculated, at 0 K. Heat that the spins carry is left out, and so is their scattering of phonons. That scattering would lower the lattice's part, above all where the spins are disordered. In our test at 300 K, MnF₂, MnO and MnTe, and NiO and Fe₂O₃ with a U, came out at 0.7 to 1.4 times their measured conductivities, but Cr₂O₃ at 3.4 times.", "The strongest bonds set the cubic forces' share, which says little of a loosely held atom.", "The carriers' medians are weighted by the heat that each mode carries, and that of the free path needn't be the product of the other two. These medians follow whichever modes still carry the heat, so more scattering can raise them.", "The carriers' speed along a direction is only its part that way, and the figures that name no direction are of the mean.", "Branches are counted from the lowest at each wavevector.", "The phonons' mesh has 189 wavevectors, and a listed mode's share of the heat is that of all its equivalent wavevectors together. The modes nearest Γ also stand for the longer waves that the mesh misses, so their shares, and those of the lowest frequencies, depend on the mesh.", "Tunnelling between branches is in the conductivity, and is left out of the shares of the heat and of the medians.", "The grains' walls are taken to scatter every phonon. The values by axis within one grain have the bulk crystal's tunnelling.", "An element's sites are numbered in the order in which the structure lists them.", "The heat capacity and the diffusivity too are the vibrations' alone.", "Wavevectors q are in the reciprocal axes of the conventional cell.", "The remaining notes are on the crystal's structure and ground state.", "A real form can lie above another if it is made at high pressure or temperature. DFT can also misrank two forms, as r²SCAN puts rutile above anatase, and hcp Co above bcc.", "In our tests on oxides, the gap in r²SCAN with a U missed measured ones by 0.5 eV on average, and was about as often too wide as too narrow.", "r²SCAN+U can choose the wrong magnetic order, or give one to a crystal that really has none."], "values": {"conductivity_W_per_m_K": 19, "conductivity_by_axis_W_per_m_K": {"a": 23, "b": 11, "c": 23}, "isotopically_pure_conductivity_W_per_m_K": 20, "conductivity_in_100_nm_grains_W_per_m_K": 11, "conductivity_by_axis_within_one_100_nm_grain_W_per_m_K": {"a": 14, "b": 6.1, "c": 14}, "frequency_below_which_heat_is_carried_in_100_nm_grains_cm-1": {"50%": 127, "90%": 285}, "percent_of_heat_by_the_lowest_three_branches_in_100_nm_grains": 39, "lattice_thermal_diffusivity_mm2_per_s": 7.4, "isochoric_heat_capacity_MJ_per_m3_K": 2.61, "heat_carriers": {"median_free_path_nm": 64, "median_speed_km_per_s": 4.5, "median_lifetime_ps": 12, "percent_of_heat_capacity_that_carries_half_the_heat": 1.2}, "heat_carriers_along_the_best_direction": {"median_speed_km_per_s": 3.6, "median_lifetime_ps": 11, "percent_of_heat_capacity_that_carries_half_the_heat": 0.75}, "heat_carriers_along_the_worst_direction": {"median_speed_km_per_s": 3.0, "median_lifetime_ps": 15, "percent_of_heat_capacity_that_carries_half_the_heat": 0.32}, "frequency_below_which_heat_is_carried_cm-1": {"50%": 90, "90%": 242}, "percent_of_heat_by_frequency_cm-1": {"0 to 50": 9, "50 to 100": 43, "100 to 150": 21, "150 to 200": 10, "200 to 250": 7, "250 to 300": 4, "300 to 350": 3, "over 350": 3}, "percent_of_heat_by_branch": {"1": 14, "2": 27, "3": 11, "4": 10, "5": 10, "6": 2, "7 to 84": 25}, "modes_that_carry_the_most_heat": [{"branch": 3, "at": "q = (1/7, 0, 0)", "equivalent_wavevectors": 2, "frequency_cm-1": 66, "speed_km_per_s": 7.9, "lifetime_ps": 44, "percent_of_heat": 3.4}, {"branch": 2, "at": "q = (1/7, 1/3, 1/9)", "equivalent_wavevectors": 8, "frequency_cm-1": 73, "speed_km_per_s": 4.8, "lifetime_ps": 33, "percent_of_heat": 3.2}, {"branch": 3, "at": "q = (0, 0, 1/9)", "equivalent_wavevectors": 2, "frequency_cm-1": 60, "speed_km_per_s": 8.1, "lifetime_ps": 46, "percent_of_heat": 3.1}, {"branch": 2, "at": "q = (0, 1/3, 1/9)", "equivalent_wavevectors": 4, "frequency_cm-1": 60, "speed_km_per_s": 5.1, "lifetime_ps": 48, "percent_of_heat": 3.1}, {"branch": 4, "at": "q = (1/7, 0, 1/9)", "equivalent_wavevectors": 4, "frequency_cm-1": 89, "speed_km_per_s": 7.8, "lifetime_ps": 25, "percent_of_heat": 3.0}, {"branch": 2, "at": "q = (1/7, 1/3, 0)", "equivalent_wavevectors": 4, "frequency_cm-1": 64, "speed_km_per_s": 5.1, "lifetime_ps": 45, "percent_of_heat": 2.9}, {"branch": 2, "at": "q = (1/7, 0, 0)", "equivalent_wavevectors": 2, "frequency_cm-1": 40, "speed_km_per_s": 4.9, "lifetime_ps": 96, "percent_of_heat": 2.8}, {"branch": 2, "at": "q = (1/7, 0, 1/9)", "equivalent_wavevectors": 4, "frequency_cm-1": 52, "speed_km_per_s": 4.7, "lifetime_ps": 58, "percent_of_heat": 2.6}], "heat_capacity_weighted_anharmonic_linewidth_percent_of_frequency": 0.73, "cubic_forces_at_classical_thermal_displacements_percent_of_harmonic": 14, "four_phonon_percent_of_heat_carrying_phonons_scattering": 4, "tunnelling_percent_of_conductivity": 2}, "structure": {"origin_choice": 2, "cell": {"a": 5.852, "b": 11.034, "c": 5.075}, "sites": [["Ca", "2a", 0.25, 0.25, 0.1488], ["Ca", "2b", 0.25, 0.75, 0.4619], ["Cr", "4c", 0, 0, 0], ["Cr", "4e", 0.25, 0.0088, 0.5101], ["O", "4e", 0.25, 0.0985, 0.8439], ["O", "4e", 0.25, 0.5881, 0.18], ["O", "8g", 0.0031, 0.6006, 0.6647]], "relaxed_in": "r²SCAN+U (U = 1 eV on Cr)", "starting_structure": "a measured one from the Crystallography Open Database"}, "ground_state": {"method": "r²SCAN+U", "program": "dft", "energy_above_hull_meV_per_atom": 11, "magnetic_order": "antiferromagnetic"}, "notes_on_the_results": {"notes": ["The conductivity would be 4% higher without four-phonon scattering, and unchanged in the relaxation-time approximation.", "Our own correction for the longest sound waves, which phono3py's mesh samples poorly, gives 14% of the conductivity.", "Tunnelling isn't calculated again for the mean values without four-phonon scattering, with one isotope of each element and in grains, but is held at 0.43 W/(m K).", "By the fitted force constants, the lowest optical mode at Γ is 57 cm⁻¹, moving the atoms mostly along a, with 64% of its kinetic energy on Cr (34% on Cr1 and 31% on Cr2) and 36% on O (15% on O3 and 11% on O2); and the lowest mode of the waves that double the cell, at q = (0, 1/2, 0), is 39 cm⁻¹, moving the atoms mostly along a, with 55% of its kinetic energy on Cr (28% on Cr1 and 27% on Cr2), 32% on O (15% on O3) and 13% on Ca. Under 40 cm⁻¹ the fit can be off by tens of cm⁻¹, and can hide a weak instability.", "A separate calculation of its harmonic spectrum, by frozen waves, found no imaginary mode at its own wavevectors.", "The remaining notes are on the crystal's structure and ground state.", "The crystal lies 11 meV per atom above another structure of this formula, a measured one (COD 2002210) in space group Pnma."]}, "run_times": {"this_property": ["Drawing of randomly displaced supercells: 3 s on 4 vCPUs (AMD EPYC).", "r²SCAN+U single point, 30 runs (spin-polarised): from 47 s (224 atoms, 1 k-point) to 5.1 min (280 atoms, 4 k-points) on 16 vCPUs (AMD EPYC), summing to 72 min.", "PBEsol+U single point (56 atoms, 16 k-points, spin-polarised): 62 s on 4 vCPUs (AMD EPYC).", "PBEsol+U single point (56 atoms, 60 k-points, spin-polarised): 25 s on 16 vCPUs (AMD EPYC).", "PBEsol+U relaxation (56 atoms, 16 k-points, spin-polarised, 6 steps): 26 s on 16 vCPUs (AMD EPYC).", "PBEsol+U single point with band energies, 4 runs (56 atoms, 60 k-points, spin-polarised): from 42 s (bands at 18 k-points) to 94 s (bands at 56 k-points) on 16 vCPUs (AMD EPYC), summing to 4.0 min.", "PBEsol+U DFPT permittivity and Born charges with their ground state (56 atoms, 24 k-points, 96-point k-mesh for the field's response in a reduced basis, spin-polarised): 11 min on 32 vCPUs (AMD EPYC).", "phono3py and FourPhonon, phonon Boltzmann transport with three-phonon scattering and randomly sampled four-phonon processes, after a fit of force constants to given forces (28 atoms, 189 three-phonon q-points): 5.6 min on 16 vCPUs (Intel Xeon).", "Together these used 28 vCPU-hours."]}}